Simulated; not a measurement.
{"subject": "A step of wet etching: the Ge–O bond of Ge(OH)₃–OGe(OH)₃, attacked in water by H₃O⁺ (hydrolysis), with 1 further water molecule", "context": "The cluster is a free molecule that stands for one site of GeO₂, with no lattice to hold it. The etchant is met in acid baths. Clusters and etchants are crossed systematically, so this needn't be a workable etch, and one step's rate isn't a film's etch rate.", "cluster_smiles": "[OH][Ge]([OH])([OH])[O:2][Ge:1]([OH])([OH])[OH]", "etchant_smiles": "[OH3+:3]", "numbered_atoms": "1 is the centre, 2 leaves it, and 3 or an atom like it attacks. Protons on N, O, S and halogens are free to move, so the names are of the starting forms.", "total_charge": 1, "method": {"search": "A learned potential (OrbMol-v2), with a correction for the solvent that we fitted to DFT, searched at random for the complexes, intermediates and saddles, with protons passing directly or by way of the other molecules. It kept only paths on which the named etchant breaks the named bond, though a water may bind the centre too, and which leave the cluster's other bonds whole. So an attack by another of the molecules, on another bond or on a capping group may be faster. Most of that search ran on a quicker network that we taught to copy the potential, which then refined the lowest. All structures are closed shells, so no path by way of radicals, or of the solid's own electrons and holes, was searched.", "structures_and_vibrations": "B3LYP-D4 in PySCF, in a C-PCM continuum of water with SMD's radii (but at least 2 Å for metals), then converged the lowest candidates, followed each saddle downhill to both its ends by relaxations in short steps, and gave the vibrations, by differences of its forces. Its basis is def2-SVP on H to F, and def2-TZVP on heavier atoms without the main groups' f functions, with diffuse functions on N, chalcogens and halogens. Every structure, vibration and energy here is from DFT or beyond. ", "energies": "Final energies are single points by PySCF, in the def2-TZVPD basis with density fitting, in SMD's continuum of water at 25 °C, with SMD18's radii for Br and I and at least 2 Å for each metal. Elements past Kr have def2's scalar-relativistic core potentials, and there is no other relativity, no spin–orbit coupling and no counterpoise correction. The second continuum is C-PCM, with 1.2 times the van der Waals radii (1.32 Å for H, and at least 2.4 Å for metals) and no surface tensions. The values in a vacuum are on the same structures. There most ions with two or more negative charges don't bind their last electrons, which only the basis holds in. CCSD(T) is a composite estimate of its basis limit in a vacuum, with ωB97M-V's solvation energy added: Hartree–Fock in quadruple zeta, MP2's correlation extrapolated from triple and quadruple zeta (both by PySCF), and Psi4's DLPNO-CCSD(T) less its local MP2 in triple zeta, with its normal cut-offs, but for a tight one on pairs and looser ones on triples. The bases are jun-cc-pV(n+d)Z for H, B to F and Al to Cl, cc-pwCVnZ for the d block, and aug-cc-pwCVnZ less its highest diffuse shell for the heavier p block, with core potentials from Cu on. The d block's outer cores and the heavier p block's d shells are correlated, and other cores are frozen. On 14 small reactions of ours, the local approximation was 0.014 eV (0.6% of their mean size) from canonical CCSD(T) on average, and at most 0.04 eV (3%), and bound every complex a little too weakly. ωB97M-V was repeated in def2-QZVPPD, as a check of the basis. Psi4 repeated ωB97M-V as a second code, with PCMSolver's IEF-PCM on the same spheres, in the median of five tilings. It began from PySCF's orbitals in a small basis, and took from PySCF SMD's surface tensions and any core potentials' integrals.", "charges_and_bond_orders": "Charges, Wiberg's bond orders (both in intrinsic atomic orbitals) and frontier levels are ωB97M-V's in SMD. Atoms are numbered by their lines in that point's own structure, and angles are in degrees.", "free_energies": "A free energy adds to each method's energy the zero-point and thermal terms of a rigid rotor and harmonic oscillator, with Grimme's free-rotor entropy for soft modes, at 1 mol/L. Each state is the lowest arrangement that was found for it, with no symmetry number or entropy of conformers, so values are for one bond. Changes of conformer and of hydrogen bonds, the moves of protons away from an intermediate's centre or within the reactants' and products' complexes, and a metal's uptake of water are all taken to be fast.", "barriers_and_rates": "The barrier is the largest rise in free energy along the path, from the separate reactants, their complex, or any intermediate that is reached before that rise's top. B3LYP-D4, with estimated thermal terms, judges which minima off the path are so reached. But where such a minimum seemed deep enough to raise the barrier, and its way in lay within about 30 kJ/mol of that top, ωB97M-V at 25 °C settles it for all methods. Every method's barrier is along the path that is lowest by ωB97M-V, which needn't be its own lowest. Rates are Eyring's, with no tunnelling or recrossing. The continuum is that of pure water at 25 °C at every temperature, which is a rough stand-in for a hot or concentrated bath, and its own entropy is counted in the energy. Bringing molecules together costs a gas's entropy here, so a barrier from the separate reactants probably grows too fast with temperature, by roughly 15 kJ/mol in 100 K, and these rates give no reliable activation energy."}, "known_errors": "These calculations missed their check against measurements, in every method. On 31 measured rates of molecules in water, ωB97M-V's barriers are 13 kJ/mol (17%) off on average, which is over a hundredfold in rate. It orders 49 of 53 clearly different pairs of molecules' rates rightly, but its differences are about as far off as the measured ones are large. Against 19 etch rates of Si, Ge and their compounds, each taken as one site's barrier, it's 27 kJ/mol (30%) off, and orders only 16 of 21 clear pairs rightly, so it doesn't predict selectivities. Its 22 activation energies are 30 kJ/mol (51%) too low on average. No molecule tested an oxidation, fluoride's attack on Si, or any bond of Si or Ge but Si–O, and nothing tested HfO₂, ZrO₂, a low-k film or any III–V compound but AlN. The continuum alone hydrates a small ion too weakly, so with few waters the separate reactants lie too high, by tens of kJ/mol where there are none, and the levels above them are too low. The barrier can still be much higher, with so little water to carry a proton or hydrate the group that leaves. Water's own path also runs in such a bath, so a barrier above water's doesn't mean that this etchant slows the step. In our own tests, three new searches in place of the one, with an earlier and less thorough way of following them up, moved 102 barriers by 4 kJ/mol (6%) on average, 13 of them by over 10, and by at most 26. Converging and vibrating the structures again in a triple-zeta basis on every atom moved 21 smaller cases' barriers by 1.2 kJ/mol (1.4%) on average, and by at most 4. The forces leave out the grid's response. Adding it, on a finer grid, moved 34 structures' free energies by 0.3 kJ/mol on average (0.4% of a typical barrier), and by at most 3.", "separate_reactants": {"about": "The zero of every level is the cluster alone at 1 mol/L, and the etchant together with its waters at 1 mol/L, each in the continuum.", "cluster": {"centre": "Ge6", "centre's_charge": 1.8, "centre's_neighbours": [{"atoms": "Ge6–O5", "group": "O(Ge), which leaves", "length_ang": 1.78, "bond_order": 0.73, "charge": -0.94, "hydrogen_bonds_accepted": 0}, {"atoms": "Ge6–O7", "group": "OH", "length_ang": 1.769, "bond_order": 0.79, "charge": -0.87, "hydrogen_bonds_accepted": 0, "angle_from_the_leaving_atom": 110}, {"atoms": "Ge6–O8", "group": "OH", "length_ang": 1.774, "bond_order": 0.78, "charge": -0.88, "hydrogen_bonds_accepted": 0, "angle_from_the_leaving_atom": 110}, {"atoms": "Ge6–O9", "group": "OH", "length_ang": 1.768, "bond_order": 0.79, "charge": -0.87, "hydrogen_bonds_accepted": 0, "angle_from_the_leaving_atom": 111}], "highest_filled_eV": -11.494, "lowest_empty_eV": 0.254}, "etchant_with_its_waters": {"molecules": "H₃O⁺ + H₂O", "highest_filled_eV": -13.067}}, "mechanism": "associative: the centre takes a new group, and the bond breaks afterwards", "lowest_path_found": [{"point": "the reactants' complex", "molecules": "Ge₂H₆O₇ + H₃O⁺ + H₂O", "free_energy_at_25_C_kJ_per_mol": {"ωB97M-V": 16.7, "PBE0-D3(BJ)": 11.0, "r²SCAN-D4": 13.7, "LC-ωPBE-D3(BJ)": 19.6, "ωB97M-V in C-PCM": 30.3}, "energy_without_thermal_terms_by_ωB97M-V_kJ_per_mol": -57.7, "centre": "Ge6", "centre's_charge": 1.81, "centre's_neighbours": [{"atoms": "Ge6–O5", "group": "O(Ge), which leaves", "length_ang": 1.771, "bond_order": 0.74, "charge": -0.93, "hydrogen_bonds_accepted": 0}, {"atoms": "Ge6–O7", "group": "OH", "length_ang": 1.798, "bond_order": 0.7, "charge": -0.82, "hydrogen_bonds_accepted": 1, "angle_from_the_leaving_atom": 104}, {"atoms": "Ge6–O8", "group": "OH", "length_ang": 1.76, "bond_order": 0.81, "charge": -0.87, "hydrogen_bonds_accepted": 0, "angle_from_the_leaving_atom": 114}, {"atoms": "Ge6–O9", "group": "OH", "length_ang": 1.761, "bond_order": 0.82, "charge": -0.85, "hydrogen_bonds_accepted": 0, "angle_from_the_leaving_atom": 110}]}, {"point": "saddle 1", "what": "Between the two ends of its descents, Ge6–O11 forms.", "unstable_mode_per_cm": "69i", "that_mode_mostly_changes": ["Ge6–O11"], "free_energy_at_25_C_kJ_per_mol": {"ωB97M-V": 28.7, "PBE0-D3(BJ)": 30.5, "r²SCAN-D4": 30.5, "LC-ωPBE-D3(BJ)": 33.8, "ωB97M-V in C-PCM": 24.8}, "energy_without_thermal_terms_by_ωB97M-V_kJ_per_mol": -34.0, "centre": "Ge6", "centre's_charge": 1.79, "centre's_neighbours": [{"atoms": "Ge6–O5", "group": "O(Ge), which leaves", "length_ang": 1.78, "bond_order": 0.73, "charge": -0.93, "hydrogen_bonds_accepted": 0}, {"atoms": "Ge6–O7", "group": "OH", "length_ang": 1.777, "bond_order": 0.76, "charge": -0.84, "hydrogen_bonds_accepted": 1, "angle_from_the_leaving_atom": 102}, {"atoms": "Ge6–O8", "group": "OH", "length_ang": 1.767, "bond_order": 0.8, "charge": -0.85, "hydrogen_bonds_accepted": 0, "angle_from_the_leaving_atom": 108}, {"atoms": "Ge6–O9", "group": "OH", "length_ang": 1.791, "bond_order": 0.71, "charge": -0.8, "hydrogen_bonds_accepted": 1, "angle_from_the_leaving_atom": 102}, {"atoms": "Ge6–O11", "group": "OH₂", "length_ang": 2.718, "bond_order": 0.09, "charge": -0.76, "hydrogen_bonds_accepted": 0, "angle_from_the_leaving_atom": 173}]}, {"point": "intermediate 1", "what": "an adduct", "molecules": "Ge₂H₈O₈ + H₃O⁺", "free_energy_at_25_C_kJ_per_mol": {"ωB97M-V": 26.9, "PBE0-D3(BJ)": 29.1, "r²SCAN-D4": 25.2, "LC-ωPBE-D3(BJ)": 32.3, "ωB97M-V in C-PCM": 25.0}, "energy_without_thermal_terms_by_ωB97M-V_kJ_per_mol": -38.9, "centre": "Ge6", "centre's_charge": 1.76, "centre's_neighbours": [{"atoms": "Ge6–O5", "group": "O(Ge), which leaves", "length_ang": 1.785, "bond_order": 0.71, "charge": -0.94, "hydrogen_bonds_accepted": 0}, {"atoms": "Ge6–O7", "group": "OH", "length_ang": 1.769, "bond_order": 0.8, "charge": -0.85, "hydrogen_bonds_accepted": 0, "angle_from_the_leaving_atom": 115}, {"atoms": "Ge6–O8", "group": "OH", "length_ang": 1.775, "bond_order": 0.78, "charge": -0.86, "hydrogen_bonds_accepted": 0, "angle_from_the_leaving_atom": 118}, {"atoms": "Ge6–O9", "group": "OH₂", "length_ang": 2.325, "bond_order": 0.23, "charge": -0.71, "hydrogen_bonds_accepted": 0, "angle_from_the_leaving_atom": 82}, {"atoms": "Ge6–O11", "group": "OH", "length_ang": 1.845, "bond_order": 0.61, "charge": -0.79, "hydrogen_bonds_accepted": 1, "angle_from_the_leaving_atom": 99}]}, {"point": "saddle 2", "what": "Between the two ends of its descents, H20 moves from O10 to O5.", "unstable_mode_per_cm": "331i", "that_mode_mostly_changes": ["O5–H20", "O10–H20"], "free_energy_at_25_C_kJ_per_mol": {"ωB97M-V": 43.6, "PBE0-D3(BJ)": 46.8, "r²SCAN-D4": 40.8, "LC-ωPBE-D3(BJ)": 48.8, "ωB97M-V in C-PCM": 42.4}, "energy_without_thermal_terms_by_ωB97M-V_kJ_per_mol": -18.3, "centre": "Ge6", "centre's_charge": 1.76, "centre's_neighbours": [{"atoms": "Ge6–O5", "group": "O(Ge), which leaves", "length_ang": 1.894, "bond_order": 0.54, "charge": -0.85, "hydrogen_bonds_accepted": 1}, {"atoms": "Ge6–O7", "group": "OH", "length_ang": 1.778, "bond_order": 0.77, "charge": -0.86, "hydrogen_bonds_accepted": 0, "angle_from_the_leaving_atom": 98}, {"atoms": "Ge6–O8", "group": "OH", "length_ang": 1.788, "bond_order": 0.74, "charge": -0.83, "hydrogen_bonds_accepted": 1, "angle_from_the_leaving_atom": 92}, {"atoms": "Ge6–O9", "group": "OH", "length_ang": 1.783, "bond_order": 0.76, "charge": -0.84, "hydrogen_bonds_accepted": 1, "angle_from_the_leaving_atom": 91}, {"atoms": "Ge6–O11", "group": "OH₂", "length_ang": 2.128, "bond_order": 0.32, "charge": -0.67, "hydrogen_bonds_accepted": 0, "angle_from_the_leaving_atom": 177}], "other_changing_bonds": [{"atoms": "O5–H20", "length_ang": 1.256, "bond_order": 0.36}, {"atoms": "O10–H20", "length_ang": 1.166, "bond_order": 0.46}]}, {"point": "intermediate 2", "what": "an adduct", "molecules": "Ge₂H₉O₈⁺ + H₂O", "free_energy_at_25_C_kJ_per_mol": {"ωB97M-V": 35.1, "PBE0-D3(BJ)": 39.6, "r²SCAN-D4": 36.5, "LC-ωPBE-D3(BJ)": 40.3, "ωB97M-V in C-PCM": 34.6}, "energy_without_thermal_terms_by_ωB97M-V_kJ_per_mol": -26.4, "centre": "Ge6", "centre's_charge": 1.77, "centre's_neighbours": [{"atoms": "Ge6–O5", "group": "OH(Ge), which leaves", "length_ang": 1.945, "bond_order": 0.46, "charge": -0.79, "hydrogen_bonds_accepted": 0}, {"atoms": "Ge6–O7", "group": "OH", "length_ang": 1.783, "bond_order": 0.74, "charge": -0.83, "hydrogen_bonds_accepted": 1, "angle_from_the_leaving_atom": 91}, {"atoms": "Ge6–O8", "group": "OH", "length_ang": 1.772, "bond_order": 0.79, "charge": -0.86, "hydrogen_bonds_accepted": 0, "angle_from_the_leaving_atom": 89}, {"atoms": "Ge6–O9", "group": "OH", "length_ang": 1.776, "bond_order": 0.78, "charge": -0.86, "hydrogen_bonds_accepted": 0, "angle_from_the_leaving_atom": 95}, {"atoms": "Ge6–O11", "group": "OH₂", "length_ang": 2.084, "bond_order": 0.35, "charge": -0.66, "hydrogen_bonds_accepted": 0, "angle_from_the_leaving_atom": 178}]}, {"point": "saddle 3", "what": "Between the two ends of its descents, Ge6–O5 breaks and H20 moves from O11 to O10.", "unstable_mode_per_cm": "49i", "that_mode_mostly_changes": ["O5–Ge6"], "free_energy_at_25_C_kJ_per_mol": {"ωB97M-V": 50.5, "PBE0-D3(BJ)": 51.5, "r²SCAN-D4": 49.7, "LC-ωPBE-D3(BJ)": 55.0, "ωB97M-V in C-PCM": 49.1}, "energy_without_thermal_terms_by_ωB97M-V_kJ_per_mol": -9.8, "centre": "Ge6", "centre's_charge": 1.8, "centre's_neighbours": [{"atoms": "Ge6–O5", "group": "OH(Ge), which leaves", "length_ang": 2.812, "bond_order": 0.08, "charge": -0.84, "hydrogen_bonds_accepted": 0}, {"atoms": "Ge6–O7", "group": "OH", "length_ang": 1.759, "bond_order": 0.82, "charge": -0.84, "hydrogen_bonds_accepted": 0, "angle_from_the_leaving_atom": 75}, {"atoms": "Ge6–O8", "group": "OH", "length_ang": 1.772, "bond_order": 0.77, "charge": -0.83, "hydrogen_bonds_accepted": 1, "angle_from_the_leaving_atom": 81}, {"atoms": "Ge6–O9", "group": "OH", "length_ang": 1.747, "bond_order": 0.85, "charge": -0.85, "hydrogen_bonds_accepted": 0, "angle_from_the_leaving_atom": 84}, {"atoms": "Ge6–O11", "group": "OH₂", "length_ang": 1.862, "bond_order": 0.56, "charge": -0.68, "hydrogen_bonds_accepted": 0, "angle_from_the_leaving_atom": 171}], "other_changing_bonds": [{"atoms": "O10–H20", "length_ang": 1.361, "bond_order": 0.28}, {"atoms": "O11–H20", "length_ang": 1.093, "bond_order": 0.54}]}, {"point": "the products' complex", "molecules": "2 GeH₄O₄ + H₃O⁺", "free_energy_at_25_C_kJ_per_mol": {"ωB97M-V": 28.1, "PBE0-D3(BJ)": 21.3, "r²SCAN-D4": 26.0, "LC-ωPBE-D3(BJ)": 28.0, "ωB97M-V in C-PCM": 34.4}, "energy_without_thermal_terms_by_ωB97M-V_kJ_per_mol": -37.1, "centre": "Ge6", "centre's_charge": 1.82, "centre's_neighbours": [{"atoms": "Ge6–O5", "group": "OH(Ge), which leaves", "length_ang": 3.702, "bond_order": 0, "charge": -0.83, "hydrogen_bonds_accepted": 1}, {"atoms": "Ge6–O7", "group": "OH", "length_ang": 1.765, "bond_order": 0.81, "charge": -0.85, "hydrogen_bonds_accepted": 0}, {"atoms": "Ge6–O8", "group": "OH", "length_ang": 1.799, "bond_order": 0.69, "charge": -0.81, "hydrogen_bonds_accepted": 1}, {"atoms": "Ge6–O9", "group": "OH", "length_ang": 1.75, "bond_order": 0.84, "charge": -0.87, "hydrogen_bonds_accepted": 0}, {"atoms": "Ge6–O11", "group": "OH", "length_ang": 1.78, "bond_order": 0.74, "charge": -0.83, "hydrogen_bonds_accepted": 1}]}], "barrier": {"at_25_C_kJ_per_mol": {"ωB97M-V": 50.5, "PBE0-D3(BJ)": 51.5, "r²SCAN-D4": 49.7, "LC-ωPBE-D3(BJ)": 55.0, "ωB97M-V in C-PCM": 49.1}, "range_over_the_methods_kJ_per_mol": 5.9, "that_range_as_percent_of_ωB97M-V's_barrier": 12, "by_ωB97M-V_it_runs": "from the separate reactants to saddle 3", "its_parts_by_ωB97M-V_kJ_per_mol": {"energy_in_a_vacuum": -111.6, "the_continuum": 101.8, "zero_point_energy": 11.7, "thermal_enthalpy": -2.7, "minus_T_times_entropy": 51.4}, "the_same_rise_by_the_structures'_B3LYP-D4_kJ_per_mol": 50.0, "the_same_rise_in_repeats_kJ_per_mol": {"ωB97M-V/def2-QZVPPD": 51.2, "ωB97M-V by Psi4": 51.2}}, "rates": [{"celsius": 25, "barrier_by_ωB97M-V_kJ_per_mol": 50.5, "log10_of_the_rate_per_second_with_1_mol_per_L_of_etchant": {"ωB97M-V": 3.9, "PBE0-D3(BJ)": 3.8, "r²SCAN-D4": 4.1, "LC-ωPBE-D3(BJ)": 3.2, "ωB97M-V in C-PCM": 4.2}, "log10_of_the_dilute_rate_constant_from_the_separate_reactants_by_ωB97M-V_L_per_mol_s": 3.9}, {"celsius": 80, "barrier_by_ωB97M-V_kJ_per_mol": 60.2, "log10_of_the_rate_per_second_with_1_mol_per_L_of_etchant": {"ωB97M-V": 4.0, "PBE0-D3(BJ)": 3.8, "r²SCAN-D4": 4.1, "LC-ωPBE-D3(BJ)": 3.3, "ωB97M-V in C-PCM": 4.2}}, {"celsius": 160, "barrier_by_ωB97M-V_kJ_per_mol": 74.3, "log10_of_the_rate_per_second_with_1_mol_per_L_of_etchant": {"ωB97M-V": 4.0, "PBE0-D3(BJ)": 3.9, "r²SCAN-D4": 4.1, "LC-ωPBE-D3(BJ)": 3.4, "ωB97M-V in C-PCM": 4.2}}], "net_reaction": {"about": "That bond's reaction with the neutral reagent, between separate molecules in the continuum with no explicit water, each at 1 mol/L but for water, which is pure. Against eight measured equilibria, ωB97M-V's net reactions are 28 kJ/mol (109%) too favourable for the four in which HF replaces a borate's OH, and 6 (47%) off on average for the rest.", "smiles": "O + [OH][Ge]([OH])([OH])[O][Ge]([OH])([OH])[OH] >> [OH][Ge]([OH])([OH])[OH] + [OH][Ge]([OH])([OH])[OH]", "free_energy_at_25_C_kJ_per_mol": {"ωB97M-V": -7.4, "PBE0-D3(BJ)": -7.2, "r²SCAN-D4": -7.9, "LC-ωPBE-D3(BJ)": -6.9, "CCSD(T)": -6.5, "ωB97M-V in C-PCM": -3.5}, "energy_without_thermal_terms_by_ωB97M-V_kJ_per_mol": 12.1}, "starts_in_the_search": 8921, "series": ["Ge–OGe(OH)₃, with OH or F on the centre, in which what changes is the number of F groups on the centre", "Ge(OH)₃ bound to a bridge or a halogen, in which what changes is the group that leaves", "M(OH)₃–OM(OH)₃, in which what changes is the element M", "Ge(OH)₃–OGe(OH)₃ with each etchant"], "structures_ang": {"the separate cluster": ["O -1.713 0.677 0.645", "Ge -0.489 -0.357 1.429", "O 0.066 0.239 2.997", "O -1.063 -1.975 1.843", "O 0.837 -0.387 0.258", "Ge 0.955 0.186 -1.424", "O 2.352 1.255 -1.607", "O -0.570 0.955 -1.904", "O 1.410 -1.136 -2.508", "H -2.595 0.633 1.051", "H 0.411 1.146 2.950", "H -1.401 -2.460 1.071", "H 2.268 2.072 -1.087", "H -1.192 0.974 -1.143", "H 0.725 -1.821 -2.571"], "the reactants' complex": ["O -2.452 -0.133 -2.572", "Ge -1.410 0.229 -1.198", "O -2.265 0.237 0.373", "O -0.706 1.862 -1.170", "O -0.184 -1.035 -1.271", "Ge 1.330 -1.383 -0.422", "O 0.793 -1.846 1.231", "O 2.464 -0.037 -0.393", "O 2.199 -2.667 -1.257", "O 1.017 1.924 0.983", "O -0.424 0.229 2.246", "H -3.196 0.488 -2.650", "H -2.925 -0.472 0.458", "H -0.228 2.084 -1.988", "H 1.513 -2.207 1.778", "H 2.098 0.725 0.115", "H 1.675 -3.481 -1.354", "H 0.174 0.973 1.858", "H 1.303 2.770 1.363", "H 0.423 2.131 0.223", "H -1.245 0.243 1.657", "H 0.047 -0.632 1.992"], "saddle 1": ["O 2.860 0.158 -0.355", "Ge 1.990 -0.079 1.168", "O 1.585 -1.799 1.473", "O 2.965 0.417 2.550", "O 0.420 0.730 1.144", "Ge -0.701 0.960 -0.219", "O 0.408 0.960 -1.607", "O -1.611 2.444 0.084", "O -1.763 -0.476 -0.085", "O -0.681 -2.649 0.667", "O -2.493 1.012 -2.263", "H 2.221 0.397 -1.060", "H 2.333 -2.416 1.383", "H 3.361 1.298 2.434", "H -0.046 1.035 -2.463", "H -1.138 3.030 0.699", "H -2.411 -0.487 -0.814", "H -1.171 -1.795 0.347", "H 0.247 -2.356 1.010", "H -1.179 -3.026 1.416", "H -2.914 1.883 -2.335", "H -2.281 0.758 -3.175"], "intermediate 1": ["O 0.109 -1.735 2.903", "Ge 0.363 -0.511 1.659", "O -0.729 0.847 2.046", "O 2.054 -0.012 1.439", "O -0.120 -1.065 0.063", "Ge -0.083 -0.217 -1.506", "O 0.049 -1.274 -2.919", "O 0.364 1.500 -1.507", "O 2.198 -0.625 -1.308", "O -2.718 1.245 0.404", "O -1.879 0.175 -1.661", "H 0.771 -2.447 2.875", "H -0.832 1.035 2.995", "H 2.549 0.151 2.259", "H 0.928 -1.682 -2.982", "H 1.314 1.640 -1.375", "H 2.786 -0.150 -1.919", "H -2.838 2.200 0.251", "H -1.974 1.132 1.086", "H 2.500 -0.396 -0.403", "H -2.423 -0.599 -1.878", "H -2.388 0.786 -0.521"], "saddle 2": ["O -2.680 0.468 -0.833", "Ge -2.042 -0.708 0.317", "O -2.308 -2.405 -0.110", "O -2.747 -0.271 1.881", "O -0.253 -0.596 0.317", "Ge 0.856 0.870 -0.138", "O 0.634 1.812 1.355", "O -0.129 1.269 -1.576", "O 2.258 -0.214 -0.334", "O 1.152 -2.552 0.454", "O 2.181 2.468 -0.605", "H -1.925 0.884 -1.309", "H -3.233 -2.682 0.007", "H -2.616 -0.956 2.558", "H 0.026 1.356 1.960", "H 0.106 2.118 -1.984", "H 3.106 0.256 -0.373", "H 0.921 -3.226 -0.211", "H 1.956 -2.089 0.123", "H 0.387 -1.673 0.407", "H 2.496 2.518 -1.526", "H 1.853 3.356 -0.379"], "intermediate 2": ["O -1.103 2.850 -1.721", "Ge 0.168 2.077 -0.783", "O 0.333 3.165 0.592", "O 1.652 1.738 -1.659", "O -0.444 0.451 -0.206", "Ge 0.480 -1.200 0.246", "O 1.689 -0.895 -1.027", "O -0.977 -2.112 -0.186", "O 0.815 -0.746 1.930", "O -2.781 0.556 0.745", "O 1.533 -2.927 0.749", "H -1.271 2.405 -2.569", "H 1.045 2.897 1.198", "H 1.869 0.778 -1.556", "H 2.508 -1.405 -0.911", "H -0.900 -3.058 0.021", "H 0.423 0.117 2.141", "H -1.414 0.496 0.176", "H -3.450 0.328 0.078", "H -3.002 1.459 1.027", "H 1.302 -3.318 1.611", "H 1.526 -3.656 0.102"], "saddle 3": ["O 1.598 -1.232 2.091", "Ge -0.036 -1.873 1.954", "O -0.391 -2.617 0.366", "O -0.223 -2.969 3.322", "O -1.123 -0.456 1.902", "Ge -0.475 1.063 -0.374", "O -1.715 2.004 0.445", "O 1.126 0.984 0.381", "O -0.845 -0.408 -1.241", "O 1.434 1.711 -3.525", "O -0.307 2.174 -1.860", "H 1.668 -0.443 1.509", "H 0.222 -3.325 0.105", "H -1.005 -3.541 3.248", "H -1.894 1.648 1.333", "H 1.332 1.779 0.903", "H -0.683 -1.245 -0.737", "H -2.062 -0.705 1.845", "H 1.085 1.163 -4.249", "H 0.470 1.958 -2.597", "H 2.159 1.195 -3.133", "H -0.335 3.133 -1.687"], "the products' complex": ["O -1.704 1.556 -0.553", "Ge -1.948 -0.083 -1.126", "O -2.043 -1.318 0.173", "O -3.493 -0.207 -1.974", "O -0.532 -0.543 -2.101", "Ge 2.065 0.878 0.123", "O 3.650 1.641 0.266", "O 1.965 -0.593 1.154", "O 1.884 0.577 -1.592", "O -0.193 -1.704 1.877", "O 0.700 1.875 0.680", "H -0.831 1.676 -0.096", "H -2.917 -1.374 0.599", "H -3.616 0.492 -2.638", "H 3.905 1.810 1.189", "H 2.699 -1.221 1.040", "H 1.013 0.153 -1.804", "H -0.462 -1.307 2.725", "H -0.942 -1.526 1.188", "H 0.682 -1.242 1.570", "H 0.632 1.946 1.647", "H -0.515 -1.484 -2.347"]}, "run_times": ["search by a learned potential (OrbMol-v2) plus a model of solvation, 2 runs (15 to 22 atoms): 130 to 1,432 s each on 16 vCPUs (AMD EPYC).", "convergence of saddles, with the descents to their ends, by B3LYP-D4 in C-PCM water, in PySCF, 5 runs (22 atoms): 409 to 1,790 s each on 8 vCPUs (AMD EPYC).", "relaxation of the lowest candidates by B3LYP-D4 in C-PCM water, in PySCF, 6 runs (15 to 22 atoms): 221 to 459 s each on 8 vCPUs (AMD EPYC, Intel Xeon).", "vibrations by B3LYP-D4 in C-PCM water, in PySCF, 8 runs (15 to 22 atoms): 256 to 938 s each on 16 vCPUs (AMD EPYC, Intel Xeon).", "def2-TZVPD single points in PySCF, in four functionals in SMD water, and in ωB97M-V also in C-PCM and a vacuum, 14 runs (3 to 22 atoms): 18 to 1,125 s each on 4 vCPUs (AMD EPYC, Intel Xeon).", "search by a learned potential (OrbMol-v2) plus a model of solvation, 3 runs (3 to 9 atoms): 10 to 198 s each on 4 vCPUs (AMD EPYC, Intel Xeon).", "relaxation of the lowest candidates by B3LYP-D4 in C-PCM water, in PySCF, 3 runs (3 to 9 atoms): 15 to 86 s each on 4 vCPUs (AMD EPYC, Intel Xeon).", "vibrations by B3LYP-D4 in C-PCM water, in PySCF, 3 runs (3 to 9 atoms): 7 to 126 s each on 4 vCPUs (AMD EPYC).", "ωB97M-V/def2-QZVPPD single point in SMD water, in PySCF, 7 runs (22 atoms): 187 to 354 s each on 16 vCPUs (AMD EPYC, Intel Xeon).", "ωB97M-V/def2-QZVPPD single point in SMD water, in PySCF (15 atoms): 153 s on 8 vCPUs (AMD EPYC).", "ωB97M-V/def2-QZVPPD single point in SMD water, in PySCF (7 atoms): 16 s on 4 vCPUs (AMD EPYC)."]}